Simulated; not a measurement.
{"formula": "K2PrBr5", "space_group": "Pnma", "property": "relaxed structure and formation energy", "method": {"name": "r²SCAN+rVV10", "program": "our DFT code", "known_error": "On compounds with a large volume per atom in our tests, it missed measured formation enthalpies by 0.06 eV per atom and volumes by 1.7% on average. Its competing phases and elements may have used any of our builds. Put on one zero, their energies agreed within 0.13 meV per atom in nine of ten, but about one magnetic run in fifty ended in another state."}, "notes": ["A learned potential took the relaxation's first steps, and DFT finished it. No distortion of lower symmetry was looked for, except any that an order of spins or orbitals brings, so the crystal may be unstable against one.", "The hull is built from a list of measured and predicted phases of these elements, in the same method. Most of those were relaxed by a learned potential and then loosely by DFT, which in a few left the potential's cell as it was.", "A label such as Br1 counts that element's sites, in the structure's order.", "The formation energy is relative to bcc K, double hcp Pr and solid Br₂.", "Our list of phases has no other structure of this formula, so none was compared.", "Pr is calculated as trivalent, with its 4f electrons held in the core, so their moment and levels are left out. Its PAW file is pslibrary's, regenerated with an added f projector that was set by agreement with VASP.", "Holding 4f in the core leaves false steps in formation energy from one lanthanide to the next. The energy above the hull mostly cancels these steps. A frozen 4f shell overstates the lanthanides' contraction. In our r²SCAN tests against measured cells, insulators' volumes were typically 2% too large with Pr or Nd and 1 to 2% too small with Dy to Tm, against 0.5% too large with Y, La or Lu.", "The gap in r²SCAN+rVV10 is usually too narrow, but the 4f levels that are left out, above all Pr's and Tb's, can really lie inside a wide gap, and make the real one narrower still."], "structure": {"cell": {"a": 13.174, "b": 9.166, "c": 8.355}, "sites": [["K", "8d", 0.172, 0.0054, 0.0572], ["Pr", "4c", 0.0074, 0.25, 0.5816], ["Br", "4c", 0.0053, 0.25, 0.9378], ["Br", "4c", 0.1855, 0.25, 0.3684], ["Br", "4c", 0.2886, 0.25, 0.8345], ["Br", "8d", 0.0787, 0.5464, 0.6721]], "relaxed_in": "r²SCAN+rVV10", "before_relaxation": {"source": "a calculated one from the Materials Project", "space_group": "Pnma", "cell": {"a": 13.401, "b": 9.228, "c": 8.486}, "sites": [["K", "8d", 0.1721, 0.0048, 0.0565], ["Pr", "4c", 0.0067, 0.25, 0.5795], ["Br", "4c", 0.0069, 0.25, 0.9314], ["Br", "4c", 0.1839, 0.25, 0.3721], ["Br", "4c", 0.2917, 0.25, 0.8367], ["Br", "8d", 0.0776, 0.5455, 0.6695]]}}, "values": {"formation_energy_eV_per_atom": -2.127, "energy_above_hull_meV_per_atom": 0, "band_gap_eV": 4.36, "gap_is_direct": false, "least_direct_gap_eV": 4.39, "density_g_per_cm3": 4.07, "volume_Å3_per_atom": 31.53, "magnetic_order_without_4f_moments": "none", "dimensions_of_bonding": 3, "is_polar": false, "nearest_neighbours_Å": {"Pr–Br": 2.95, "K–Br": 3.29}, "neighbours": {"K": "9 Br (8 at 3.29 to 3.48 and 1 at 4.02 Å)", "Pr": "7 Br at 2.95 to 3.04 Å", "Br1": "1 Pr at 2.98 Å and 4 K (2 at 3.29 and 2 at 3.31 Å)", "Br2": "1 Pr at 2.95 Å and 4 K (2 at 3.39 and 2 at 3.44 Å)", "Br3": "1 Pr at 2.97 Å and 4 K (2 at 3.29 and 2 at 3.33 Å)", "Br4": "2 Pr at 2.97 and 3.04 Å (105° apart) and 3 K (1 at 3.44, 1 at 3.48 and 1 at 4.02 Å)"}, "lowest_mixture_of_other_formulas": [{"formula": "KBr", "space_group": "Fm-3m", "share_of_atoms": 0.5, "formation_energy_eV_per_atom": -1.979, "structure_is_from": "the Materials Project"}, {"formula": "PrBr3", "space_group": "P6_3/m", "share_of_atoms": 0.5, "formation_energy_eV_per_atom": -2.19, "structure_is_from": "the Materials Project"}], "energy_above_that_mixture_meV_per_atom": -42}, "notes_on_the_results": {"notes": ["Through its 7 Br, Pr shares edges with 2 Pr. That count leaves out K.", "The relaxed crystal is itself among the listed phases, one from the Materials Project, and the Materials Project or the COD lists a sample in its space group.", "No moments survive from a start with parallel spins.", "The band gap is indirect, from Γ to the zone-boundary point k = (0, 0, 0.5). The least direct gap lies at the zone-boundary point k = (0, 0, 0.5). Here k is in the reciprocal axes of the conventional cell."]}, "run_times": {"relaxation_and_ground_state": ["The learned potential PET-OMat, first guess at the structure, which DFT may not use (32 atoms): 13 s on 4 vCPUs (Intel Xeon).", "Our DFT code, r²SCAN+rVV10 single point, 2 runs (32 atoms): 18 s (36 k-points) and 28 s (12 k-points, spin-polarised) on 16 vCPUs (AMD EPYC).", "Our DFT code, r²SCAN+rVV10 relaxation (32 atoms, 12 k-points, 5 steps): 19 s on 16 vCPUs (AMD EPYC).", "Our DFT code, r²SCAN+rVV10 single point with band energies, 2 runs (32 atoms, 12 k-points): 18 s (bands at 8 k-points) and 39 s (bands at 48 k-points) on 16 vCPUs (AMD EPYC).", "Together these used 33 vCPU-minutes."]}}